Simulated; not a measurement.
{"material": "ScCu on AlGaN₂(0001)", "family": "contacts to nitride semiconductors", "design": {"semiconductor": "AlGaN2", "face": "(0001)", "contact": "ScCu"}, "name": "ScCu on AlGaN₂(0001)", "semiconductor": "AlGaN2", "semiconductor_face": "(0001)", "contact": "ScCu", "contact_structure": "relaxed from COD 1523972", "contact_space_group": "Pm-3m", "spin": "none, so any magnetic order is left out", "terminating_element": null, "segregated_element": null, "method": "Periodic cells of alternating semiconductor and contact, each with two interfaces and its own orientation of the contact, which takes the strain. The learned potential PET-MAD chose each cell's endings and arrangement. Our DFT code then relaxed all but the semiconductor's middle in r²SCAN (PAW, 480 eV). A barrier joins r²SCAN's Fermi level to the bulk's HSE06 band edges through the electrostatic potential in that middle, with spin–orbit coupling in the valence edge. It is the named face's, and the interface energy is the mean of that face's and the opposite one's. The interface energy is against the bulk semiconductor and the strained contact, whose strain energy is the learned potential's, at the chemical potentials given, which are in the middle of any range that is left free, and against the pure element for any added atoms. That with no reservoir has each cell at the potentials that favour it least, of those that the two crystals allow with the difference between the two mixed elements held as given. A relaxation has settled once its forces are under 0.12 eV/Å and the next step promises under 0.03 eV, or once they are under 0.35 eV/Å and two steps have gained under 0.03 eV.", "check_against_measurements": {"summary": "This method failed its comparison with measurements on such contacts. Against published electron barriers of 13 contacts on GaN and AlN, it was 1.16 eV off (root mean square), though studies of n-type and p-type layers differ by more than that among themselves. Within one study, the difference between two contacts was 1.00 eV off, which is worse than the 0.42 eV of predicting none. AlGaN₂, BN, most compounds and interface energies are unchecked. That comparison came before the search was made to favour stoichiometric faces, and a rerun of most of its cases was still worse than predicting none. The calculated gaps of GaN and AlN are 3.15 and 5.61 eV, against a measured 3.43 (Liu et al., MRS Proceedings) and 6.02 (Physical Review B 82, 075208, 2010). So these values are this method's, and aren't known to be a real contact's.", "properties": {}}, "notes": ["across this face the ordered alloy is a stack of pure planes, and each face is tried with only three of its four endings, so which parent compound's layer the contact meets, and a surplus of up to a plane, needn't be a preference", "on this polar face the barrier is rough, as the potential's slope in the semiconductor's middle is followed in a straight line to the face", "every interface is clean and at 0 K; the search lets the outer 3 to 4 Å of each crystal mix, which for a reactive metal can take up most or all of the contact, as that may be only 11 Å thick", "the search is short and can miss the lowest arrangement, and the barriers have no image lowering or band bending", "the k-mesh is shifted to leave out the zone's centre, so states at a band's very edge aren't sampled; a negative barrier means that the Fermi level lies in the band, and its size is rough", "VASP supplied the band edges' small steps from the k-mesh to the true extrema, and the spin–orbit shift", "the two mixed elements' chemical potentials differ as the energies of formation of AlN and GaN do, or as nearly as the contact allows", "in choosing the cells, any more or less N than a stoichiometric face has was priced at whichever end of the semiconductor's range of chemical potentials favours it least", "AlGaN₂ is an ordered crystal, which stands for the alloy with equal parts", "the search could add or remove outer atoms, so the element that meets the contact needn't be the one that usually ends this face"], "caution": "Some of these results are doubtful; see the notes after them.", "electron_barrier_eV": 2.07, "hole_barrier_eV": 2.12, "hse06_band_gap_eV": 4.18, "interface_energy_J_per_m2": -1.03, "interface_energy_with_no_reservoir_J_per_m2": -0.23, "values_are": "means over the cells", "cells_without_a_result": 0, "barrier_standard_error_eV": 0.27, "barrier_standard_error_is": "from the 0.27 eV by which such a contact's cells usually scatter", "chemical_potentials_against_the_elements_eV": {"Al": -2.6, "Ga": -0.65, "N": -0.65, "Sc": -0.29, "Cu": -0.29}, "cells": [{"contact_face": "(111)", "contact_strains_percent": [5.0, 5.0], "area_angstrom2": 60.0, "formula": "Al28Cu20Ga35N71Sc23", "electron_barrier_eV": 2.07, "hole_barrier_eV": 2.12, "interface_energy_J_per_m2": -1.03, "rough_electron_barrier_at_the_opposite_face_eV": 0.28, "k_mesh": [4, 4, 1], "largest_force_eV_per_angstrom": 0.061, "relaxation_settled": true, "thickest_mixed_layer_angstrom": 1.7, "contact_atoms": 43, "contact_atoms_over_3.6_angstrom_from_the_semiconductors": 17, "structure_from_the_learned_potential": {"lattice_angstrom": [[-1.573, 8.172, 0.0], [-6.291, -5.448, 0.0], [-1.421, -6.222, 36.768]], "species": ["Cu", "Cu", "Cu", "Cu", "Cu", "Cu", "N", "N", "Sc", "Sc", "Sc", "Sc", "Sc", "N", "N", "N", "N", "N", "N", "N", "Ga", "Ga", "Ga", "Ga", "Ga", "Ga", "Ga", "N", "N", "N", "N", "N", "N", "N", "Al", "Al", "Al", "Al", "Al", "Al", "Al", "N", "N", "N", "N", "N", "N", "N", "Ga", "Ga", "Ga", "Ga", "Ga", "Ga", "Ga", "N", "N", "N", "N", "N", "N", "N", "Al", "Al", "Al", "Al", "Al", "Al", "Al", "N", "N", "N", "N", "N", "N", "N", "Ga", "Ga", "Ga", "Ga", "Ga", "Ga", "Ga", "N", "N", "N", "N", "N", "N", "N", "Al", "Al", "Al", "Al", "Al", "Al", "Al", "N", "N", "N", "N", "N", "N", "N", "Ga", "Ga", "Ga", "Ga", "Ga", "Ga", "Ga", "Al", "N", "N", "N", "N", "N", "N", "N", "Al", "Al", "Al", "Al", "Al", "Al", "Ga", "N", "N", "Ga", "N", "N", "N", "N", "Ga", "Ga", "Ga", "Ga", "N", "Ga", "Sc", "N", "N", "N", "N", "N", "Sc", "Sc", "Cu", "Cu", "Sc", "Sc", "N", "Sc", "Cu", "Cu", "Cu", "Sc", "Sc", "Sc", "Cu", "Cu", "Cu", "Sc", "Sc", "Sc", "Cu", "Cu", "Cu", "Sc", "Sc", "Sc", "Cu", "Cu", "Cu", "Sc", "Sc", "Sc"], "cartesian_positions_angstrom": [[-2.872, -0.219, -14.43], [-6.54, -5.096, -14.337], [-1.441, 4.119, -14.355], [-6.296, 1.603, -14.47], [-5.205, -0.349, -13.932], [-3.868, 4.43, -13.88], [-1.503, -0.955, -13.197], [-6.15, -3.611, -13.082], [-6.026, 3.469, -12.322], [-1.554, 0.983, -12.167], [-3.098, -1.7, -12.147], [-1.613, 6.228, -12.184], [-6.264, -1.889, -12.0], [-7.842, 2.692, -10.674], [-4.685, -2.677, -10.644], [-3.087, -0.006, -10.627], [-1.523, 2.662, -10.615], [-4.799, 2.758, -10.585], [-3.14, 5.518, -10.609], [-6.38, -0.065, -10.593], [-3.222, 1.853, -9.938], [-4.675, 4.538, -9.851], [-4.71, -0.814, -9.842], [-6.273, 1.762, -9.842], [-6.229, -3.684, -9.799], [-1.653, 4.481, -9.81], [-1.546, -0.885, -9.759], [-3.152, 1.818, -7.971], [-4.717, -0.896, -7.927], [-4.713, 4.555, -7.923], [-6.271, -3.644, -7.906], [-6.3, 1.802, -7.917], [-1.593, 4.522, -7.901], [-1.56, -0.896, -7.87], [-4.717, 2.724, -7.325], [-1.585, 2.706, -7.314], [-4.705, -2.713, -7.305], [-6.302, -0.008, -7.303], [-3.149, 0.022, -7.306], [-3.15, 5.446, -7.281], [-7.846, 2.719, -7.273], [-4.718, -2.719, -5.444], [-6.294, -0.004, -5.442], [-3.149, 0.006, -5.444], [-4.719, 2.725, -5.455], [0.004, 0.002, -5.422], [-1.575, 2.718, -5.449], [-3.148, 5.449, -5.427], [-6.29, -3.627, -4.743], [-1.574, 4.536, -4.745], [-4.718, -0.905, -4.745], [-6.285, 1.814, -4.744], [-1.576, -0.904, -4.742], [-3.148, 1.82, -4.746], [-4.722, 4.538, -4.745], [-6.291, -3.632, -2.798], [-1.573, 4.54, -2.798], [-4.718, -0.908, -2.798], [-6.291, 1.816, -2.798], [-1.573, -0.908, -2.798], [-3.145, 1.816, -2.798], [-4.718, 4.54, -2.798], [-4.718, -2.724, -2.226], [-6.291, 0.0, -2.226], [-3.145, 0.0, -2.226], [-4.718, 2.724, -2.226], [0.0, 0.0, -2.226], [-1.573, 2.724, -2.226], [-3.145, 5.448, -2.226], [-4.718, -2.724, -0.334], [-6.291, 0.0, -0.334], [-3.145, 0.0, -0.334], [-4.718, 2.724, -0.334], [0.0, 0.0, -0.334], [-1.573, 2.724, -0.334], [-3.145, 5.448, -0.334], [-6.291, -3.632, 0.334], [-1.573, 4.54, 0.334], [-4.718, -0.908, 0.334], [-6.291, 1.816, 0.334], [-1.573, -0.908, 0.334], [-3.145, 1.816, 0.334], [-4.718, 4.54, 0.334], [-6.291, -3.632, 2.3], [-1.573, 4.54, 2.3], [-4.718, -0.908, 2.3], [-6.291, 1.816, 2.3], [-1.573, -0.908, 2.3], [-3.145, 1.816, 2.3], [-4.718, 4.54, 2.3], [-4.718, -2.724, 2.872], [-6.291, 0.0, 2.872], [-3.145, 0.0, 2.872], [-4.718, 2.724, 2.872], [0.0, 0.0, 2.872], [-1.573, 2.724, 2.872], [-3.145, 5.448, 2.872], [-4.715, -2.721, 4.77], [-6.294, -0.001, 4.795], [-3.15, 0.001, 4.766], [-4.73, 2.721, 4.769], [0.009, -0.003, 4.765], [-1.576, 2.729, 4.792], [-3.145, 5.446, 4.79], [-6.281, -3.639, 5.402], [-1.573, 4.544, 5.422], [-4.713, -0.911, 5.421], [-6.292, 1.819, 5.439], [-1.57, -0.893, 5.401], [-3.164, 1.815, 5.409], [-4.725, 4.53, 5.417], [-3.213, 5.515, 7.899], [-6.278, -3.649, 7.364], [-3.173, 1.814, 7.377], [-4.704, -0.913, 7.405], [-4.726, 4.528, 7.396], [-6.289, 1.814, 7.438], [-1.565, -0.879, 7.358], [-1.572, 4.547, 7.524], [-3.126, 0.007, 7.944], [-1.572, 2.641, 7.879], [-7.87, 2.73, 7.981], [-6.228, 0.017, 7.962], [-4.726, -2.737, 7.95], [-4.72, 2.724, 7.999], [-1.666, 4.5, 9.843], [-3.086, 0.013, 9.822], [-1.577, 2.655, 9.778], [-1.558, -0.843, 10.733], [-4.711, -2.738, 9.833], [-6.306, -5.405, 9.884], [-6.282, -0.051, 9.974], [-4.734, 2.699, 9.937], [-4.55, -0.954, 10.497], [-6.363, 1.832, 10.546], [-3.111, 1.79, 10.554], [-4.718, 4.559, 10.518], [-3.202, 5.535, 9.826], [-6.287, -3.578, 10.596], [-6.493, -0.542, 12.359], [-4.568, -0.874, 12.473], [-3.03, 1.854, 12.452], [-6.571, 1.573, 12.544], [-6.362, -3.224, 12.496], [-4.617, 4.591, 12.436], [-3.23, 5.673, 13.421], [-4.77, 2.615, 12.938], [-0.401, 0.039, 12.874], [-2.842, -0.106, 12.974], [-4.623, -2.688, 13.421], [-1.642, 2.359, 13.792], [-1.471, 4.704, 14.167], [-6.94, 1.283, 14.644], [-1.447, -0.279, 15.201], [-6.207, -1.375, 15.456], [-4.732, 3.268, 15.46], [-3.963, 0.291, 15.862], [-2.414, 4.632, 16.248], [-5.614, -4.144, 16.309], [-1.971, 1.928, 16.885], [-6.443, 0.966, 17.197], [-3.393, -2.423, 16.286], [-5.936, -1.539, 18.012], [-4.491, 2.812, 17.94], [-1.332, -0.696, 17.827], [-3.896, 0.249, 18.633], [-2.22, 4.761, 19.087], [-5.471, -4.271, 19.017], [-1.83, 1.975, 19.749], [-6.64, 1.238, 19.828], [-3.278, -2.587, 19.511], [-6.033, -1.679, 20.535], [-4.529, 3.012, 20.508], [-1.386, -0.945, 20.533], [-3.985, 0.051, 21.431], [-2.011, 4.592, 21.889], [-5.191, -4.072, 21.695]]}, "structure_relaxed_in_r2scan": {"lattice_angstrom": [[-1.573, 8.172, 0.0], [-6.291, -5.448, 0.0], [-1.396, -6.307, 36.719]], "species": ["Cu", "Cu", "Cu", "Cu", "Cu", "Cu", "N", "N", "Sc", "Sc", "Sc", "Sc", "Sc", "N", "N", "N", "N", "N", "N", "N", "Ga", "Ga", "Ga", "Ga", "Ga", "Ga", "Ga", "N", "N", "N", "N", "N", "N", "N", "Al", "Al", "Al", "Al", "Al", "Al", "Al", "N", "N", "N", "N", "N", "N", "N", "Ga", "Ga", "Ga", "Ga", "Ga", "Ga", "Ga", "N", "N", "N", "N", "N", "N", "N", "Al", "Al", "Al", "Al", "Al", "Al", "Al", "N", "N", "N", "N", "N", "N", "N", "Ga", "Ga", "Ga", "Ga", "Ga", "Ga", "Ga", "N", "N", "N", "N", "N", "N", "N", "Al", "Al", "Al", "Al", "Al", "Al", "Al", "N", "N", "N", "N", "N", "N", "N", "Ga", "Ga", "Ga", "Ga", "Ga", "Ga", "Ga", "Al", "N", "N", "N", "N", "N", "N", "N", "Al", "Al", "Al", "Al", "Al", "Al", "Ga", "N", "N", "Ga", "N", "N", "N", "N", "Ga", "Ga", "Ga", "Ga", "N", "Ga", "Sc", "N", "N", "N", "N", "N", "Sc", "Sc", "Cu", "Cu", "Sc", "Sc", "N", "Sc", "Cu", "Cu", "Cu", "Sc", "Sc", "Sc", "Cu", "Cu", "Cu", "Sc", "Sc", "Sc", "Cu", "Cu", "Cu", "Sc", "Sc", "Sc", "Cu", "Cu", "Cu", "Sc", "Sc", "Sc"], "cartesian_positions_angstrom": [[-2.844, 0.012, -14.383], [-6.466, -5.132, -14.317], [-1.256, 4.414, -14.336], [-6.352, 1.449, -14.452], [-5.097, -0.394, -13.888], [-3.636, 4.388, -13.779], [-1.509, -0.926, -13.207], [-6.074, -3.668, -13.036], [-5.913, 3.401, -12.448], [-1.542, 0.975, -12.19], [-3.121, -1.723, -12.256], [-1.578, 6.242, -12.248], [-6.261, -1.91, -12.03], [-7.857, 2.688, -10.614], [-4.684, -2.66, -10.587], [-3.078, -0.01, -10.592], [-1.511, 2.656, -10.58], [-4.795, 2.76, -10.555], [-3.136, 5.52, -10.556], [-6.38, -0.069, -10.562], [-3.211, 1.846, -9.954], [-4.683, 4.553, -9.871], [-4.702, -0.82, -9.859], [-6.284, 1.767, -9.864], [-6.217, -3.688, -9.817], [-1.653, 4.484, -9.827], [-1.55, -0.892, -9.766], [-3.151, 1.819, -7.95], [-4.716, -0.892, -7.909], [-4.714, 4.554, -7.904], [-6.271, -3.642, -7.888], [-6.3, 1.803, -7.901], [-1.59, 4.522, -7.885], [-1.564, -0.897, -7.84], [-4.718, 2.725, -7.342], [-1.582, 2.706, -7.327], [-4.704, -2.711, -7.317], [-6.301, -0.007, -7.318], [-3.149, 0.022, -7.314], [-3.15, 5.445, -7.294], [-7.848, 2.718, -7.284], [-4.716, -2.718, -5.431], [-6.293, -0.004, -5.431], [-3.148, 0.006, -5.428], [-4.717, 2.724, -5.445], [0.007, 0.001, -5.409], [-1.573, 2.717, -5.437], [-3.146, 5.447, -5.415], [-6.288, -3.628, -4.752], [-1.573, 4.534, -4.754], [-4.718, -0.905, -4.753], [-6.284, 1.812, -4.753], [-1.574, -0.905, -4.752], [-3.148, 1.82, -4.754], [-4.721, 4.537, -4.754], [-6.291, -3.632, -2.798], [-1.573, 4.54, -2.798], [-4.718, -0.908, -2.798], [-6.291, 1.816, -2.798], [-1.573, -0.908, -2.798], [-3.145, 1.816, -2.798], [-4.718, 4.54, -2.798], [-4.718, -2.724, -2.226], [-6.291, 0.0, -2.226], [-3.145, 0.0, -2.226], [-4.718, 2.724, -2.226], [0.0, 0.0, -2.226], [-1.573, 2.724, -2.226], [-3.145, 5.448, -2.226], [-4.718, -2.724, -0.334], [-6.291, 0.0, -0.334], [-3.145, 0.0, -0.334], [-4.718, 2.724, -0.334], [0.0, 0.0, -0.334], [-1.573, 2.724, -0.334], [-3.145, 5.448, -0.334], [-6.291, -3.632, 0.334], [-1.573, 4.54, 0.334], [-4.718, -0.908, 0.334], [-6.291, 1.816, 0.334], [-1.573, -0.908, 0.334], [-3.145, 1.816, 0.334], [-4.718, 4.54, 0.334], [-6.291, -3.632, 2.3], [-1.573, 4.54, 2.3], [-4.718, -0.908, 2.3], [-6.291, 1.816, 2.3], [-1.573, -0.908, 2.3], [-3.145, 1.816, 2.3], [-4.718, 4.54, 2.3], [-4.718, -2.724, 2.872], [-6.291, 0.0, 2.872], [-3.145, 0.0, 2.872], [-4.718, 2.724, 2.872], [0.0, 0.0, 2.872], [-1.573, 2.724, 2.872], [-3.145, 5.448, 2.872], [-4.713, -2.727, 4.758], [-6.29, 0.003, 4.759], [-3.145, 0.0, 4.758], [-4.728, 2.721, 4.757], [0.009, -0.004, 4.755], [-1.573, 2.726, 4.757], [-3.146, 5.444, 4.759], [-6.289, -3.636, 5.423], [-1.57, 4.544, 5.438], [-4.721, -0.91, 5.429], [-6.291, 1.811, 5.456], [-1.565, -0.908, 5.422], [-3.153, 1.822, 5.423], [-4.715, 4.531, 5.44], [-3.147, 5.469, 7.966], [-6.288, -3.634, 7.367], [-3.159, 1.828, 7.369], [-4.715, -0.914, 7.38], [-4.71, 4.523, 7.4], [-6.297, 1.802, 7.426], [-1.557, -0.899, 7.368], [-1.571, 4.55, 7.395], [-3.131, 0.009, 7.92], [-1.574, 2.72, 7.938], [-7.864, 2.741, 7.993], [-6.282, -0.024, 8.013], [-4.717, -2.735, 7.955], [-4.727, 2.706, 8.015], [-1.686, 4.477, 10.536], [-3.102, 0.038, 9.774], [-1.58, 2.702, 9.793], [-1.573, -0.802, 10.602], [-4.707, -2.735, 9.826], [-6.277, -5.385, 9.894], [-6.259, -0.067, 9.928], [-4.754, 2.683, 9.942], [-4.564, -0.933, 10.47], [-6.379, 1.755, 10.566], [-3.104, 1.804, 10.536], [-4.734, 4.541, 10.519], [-3.183, 5.517, 9.851], [-6.293, -3.535, 10.607], [-6.338, -0.644, 12.561], [-4.378, -0.961, 12.419], [-3.032, 1.756, 12.439], [-6.622, 1.488, 12.573], [-6.255, -3.177, 12.531], [-4.562, 4.478, 12.447], [-2.894, 5.554, 12.821], [-4.78, 2.509, 12.969], [-0.192, 0.227, 13.03], [-2.645, -0.199, 12.884], [-4.445, -2.704, 13.463], [-1.646, 2.367, 13.728], [-1.513, 4.649, 14.257], [-7.019, 1.21, 14.673], [-1.506, -0.407, 15.139], [-6.265, -1.429, 15.482], [-4.874, 2.958, 15.584], [-4.048, 0.251, 15.859], [-2.626, 4.636, 16.082], [-5.752, -4.24, 16.27], [-2.128, 1.916, 16.784], [-6.371, 1.128, 17.204], [-3.679, -2.467, 16.55], [-6.133, -1.529, 18.041], [-4.474, 2.892, 18.043], [-1.387, -0.773, 17.781], [-3.938, 0.2, 18.574], [-2.391, 4.705, 19.095], [-5.497, -4.355, 18.95], [-1.852, 1.872, 19.751], [-6.747, 1.224, 19.856], [-3.4, -2.51, 19.536], [-6.151, -1.702, 20.611], [-4.5, 3.117, 20.617], [-1.427, -0.952, 20.435], [-4.168, 0.07, 21.379], [-2.134, 4.524, 21.823], [-5.293, -4.081, 21.611]]}}], "notes_on_the_results": {"notes": ["in cell 1 one or more of the contact's atoms have at least four N neighbours, as in their nitride, which the mixed layer's thickness can miss; the barrier is that of this reacted interface", "in cell 1 the two interfaces together hold much more N than the semiconductor's formula gives, as the search could add and remove atoms; a real contact with less N to draw on could have another barrier", "in its cell the two crystals have mixed, so the interface isn't abrupt: the barrier there is that of the mixed layer found, and not of the contact's own crystal and face, and the interface energy includes the heat of that reaction, as far as this thin cell and short search let it go", "the search could add or remove atoms at the chemical potentials given, as if from a reservoir, and the interface energy includes what that gained; had the two crystals been their only source, with pure elements left over or the alloy's proportions shifted, the same cells would give −0.23 J/m², or less if those elements reacted in turn"]}, "run_times": ["structure search with the learned potential PET-MAD, 3 runs (160 to 177 atoms): 848 to 1,069 s each on 16 vCPUs (AMD EPYC).", "r²SCAN relaxation in our DFT code (177 atoms): 585 s on 16 vCPUs (AMD EPYC).", "r²SCAN single point in our DFT code (177 atoms): 1,460 s on 16 vCPUs (AMD EPYC)."]}